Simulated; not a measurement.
{"formula": "CsAs4F13", "space_group": "I-4", "property": "dielectric response", "method": {"name": "r²SCAN perturbation theory, at 0 K", "program": "dft", "known_error": "In our tests against measurements, in r²SCAN, electronic permittivities of main-group and closed-shell compounds were typically 4% too high (65 crystals), and static ones under 20 were 4% off (85, mostly measured at room temperature)."}, "notes": ["The indices and the reflectance, at normal incidence, hold well below the gap and above the vibrations, and the polarisability is by Clausius and Mossotti's relation. A single permittivity is a mean over directions, and the single index and the reflectance follow from the mean electronic permittivity. The principal indices are listed lowest first, and the birefringence is their spread.", "Tensors have x along a and y in the plane of a and b, and a Born tensor is that of the atom at its site's listed position, with a row for each direction of the field. An element's sites are numbered in the structure's order.", "The listed frequencies are harmonic, at Γ and transverse, with each degenerate set given once. Stability away from Γ wasn't calculated.", "The static permittivity is for a cell that keeps its shape, so it leaves out any part from a piezoelectric strain.", "The remaining notes are on the crystal's structure and ground state.", "The gap of a halide in r²SCAN is typically 25 to 35% too narrow, by our tests."], "structure": {"cell": {"a": 9.503, "c": 6.759}, "sites": [["Cs", "2a", 0, 0, 0], ["As", "8g", 0.0137, 0.3055, 0.4844], ["F", "2c", 0, 0.5, 0.25], ["F", "8g", 0.0764, 0.1658, 0.6367], ["F", "8g", 0.0835, 0.6463, 0.9237], ["F", "8g", 0.1141, 0.2409, 0.2885]], "relaxed_in": "r²SCAN", "starting_structure": "a measured one from the Crystallography Open Database"}, "values": {"static_permittivity": 9.75, "electronic_permittivity": 2.27, "ionic_permittivity": 7.48, "refractive_index": 1.51, "principal_refractive_indices": [1.501, 1.501, 1.52], "birefringence": 0.02, "reflectance_below_the_gap": 0.041, "electronic_polarisability_Å3_per_formula_unit": 21.7, "static_permittivity_tensor": [[8.18, 0, 0], [0, 8.18, 0], [0, 0, 12.9]], "electronic_permittivity_tensor": [[2.25, 0, 0], [0, 2.25, 0], [0, 0, 2.31]], "born_charges_e": [{"site": "Cs", "mean": 1.42, "tensor": [[1.31, -0.08, 0], [0.08, 1.31, 0], [0, 0, 1.64]]}, {"site": "As", "mean": 2.91, "tensor": [[2.36, -0.05, 0.16], [-0.13, 3.44, -0.47], [0.25, -0.54, 2.91]]}, {"site": "F1", "mean": -1.55, "tensor": [[-1.39, 0.12, 0], [-0.12, -1.39, 0], [0, 0, -1.88]]}, {"site": "F2", "mean": -1.07, "tensor": [[-0.78, 0.35, -0.09], [0.66, -1.44, 0.65], [-0.36, 0.68, -0.98]]}, {"site": "F3", "mean": -0.93, "tensor": [[-1.01, 0.61, -0.28], [0.29, -1.05, 0.28], [-0.23, 0.44, -0.74]]}, {"site": "F4", "mean": -0.87, "tensor": [[-0.74, 0.19, 0.28], [0.3, -0.75, -0.24], [0.54, -0.26, -1.13]]}], "infrared_active_frequencies_cm-1": [42, 52, 55, 61, 71, 74, 85, 87, 92, 119, 127, 129, 190, 193, 274, 275, 281, 290, 336, 346, 546, 552, 599, 612, 666, 681], "permittivity_that_each_adds": [2.45, 2.23, 0.13, 0.61, 0.0, 0.18, 0.06, 0.05, 0.0, 0.08, 0.04, 0.1, 0.42, 0.41, 0.0, 0.07, 0.0, 0.07, 0.08, 0.0, 0.21, 0.06, 0.1, 0.05, 0.05, 0.0], "other_optical_frequencies_cm-1": [54, 77, 98, 110, 131, 156, 271, 290, 332, 569, 611, 656], "highest_polar_longitudinal_frequency_cm-1": 688}, "ground_state": {"method": "r²SCAN", "program": "dft", "energy_above_hull_meV_per_atom": 0, "magnetic_order": "none"}, "notes_on_the_results": {"notes": ["Of the 7.48 that the ions add to the mean permittivity, 2.45 comes from the vibration at 42 cm⁻¹ (kinetic energy 48% Cs, 27% F and 25% As), 2.23 from that at 52 cm⁻¹ (68% F and 24% As) and 0.61 from that at 61 cm⁻¹ (93% F). The polar vibrations' mean frequency, weighted by what each adds and taken over inverse squares, is 55 cm⁻¹.", "The lowest optical vibration's kinetic energy is 48% Cs, 27% F and 25% As, and the highest one's 79% F and 21% As."]}, "run_times": {"this_property": ["r²SCAN DFPT Γ-point phonons, permittivity and Born charges with their ground state (18 atoms, 32 k-points, further k-points of its own for the field's response): 37 s on 16 vCPUs (AMD EPYC)."]}}